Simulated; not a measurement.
{"formula": "NbCo2B2", "space_group": "Cmc2_1", "property": "altermagnetism and spin splitting", "method": {"name": "r²SCAN", "program": "dft", "known_error": "Its classing of a given order agreed with a second analysis for all 137 antiferromagnets in our tests, so it is as sure as the calculated order and structure."}, "notes": ["The remaining notes are on the crystal's structure and ground state.", "r²SCAN puts the magnetic metals Cr, Fe and Co too low in energy beside many of their compounds, so one that has been made can seem unstable, most of all where that element is among its competing phases."], "caution": "The crystal's structure or ground state is in some doubt; see the notes after the results.", "structure": {"cell": {"a": 3.202, "b": 9.534, "c": 6.31}, "sites": [["Nb", "4a", 0, 0.0845, 0], ["Co", "4a", 0, 0.1917, 0.3866], ["Co", "4a", 0, 0.3836, 0.1469], ["B", "4a", 0, 0.255, 0.6962], ["B", "4a", 0, 0.4313, 0.8131]], "relaxed_in": "r²SCAN", "starting_structure": "a calculated one from the Alexandria database"}, "values": {"is_altermagnet": false, "largest_spin_moment_within_a_sphere_μB": 0.7}, "ground_state": {"method": "r²SCAN", "program": "dft", "energy_above_hull_meV_per_atom": 53, "magnetic_order": "antiferromagnetic"}, "notes_on_the_results": {"notes": ["In the calculated order, spins are opposed in all of the Co2–Co2 pairs at 3.20 Å and in half at 3.86 Å. An element's sites are numbered as they come in the structure. The real crystal's pattern can be another.", "It isn't an altermagnet, since a translation takes one spin's atoms to the other's, which makes the two spins' bands the same at every k-point. None of the orders that were searched is one.", "The remaining notes are on the crystal's structure and ground state.", "Another structure of this formula, one from OQMD in space group I4/mmm, lies 37 meV per atom below the crystal.", "DFT often gives a metal weak moments that the real one lacks, so this one's may not be real."]}}